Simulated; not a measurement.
{"formula": "ZnVF5", "space_group": "C2/c", "property": "band gap", "method": {"name": "HSE06, without phonons or spin–orbit coupling", "program": "dft", "known_error": "In our tests on 44 magnetic insulators of 3d metals, HSE06 missed the measured gap, mostly an edge of absorption, by 0.7 eV on average, and was usually too wide."}, "notes": ["Excitations within a partly filled d shell can absorb light far below this gap.", "Coordinates of k are in the reciprocal axes of the conventional cell.", "The remaining notes are on the crystal's structure and ground state.", "r²SCAN+U can choose the wrong magnetic order, or give one to a crystal that really has none."], "values": {"band_gap_eV": 3.75, "gap_type": "direct", "valence_top_at": "zone-boundary point k = (0.5, 0.5, 0)", "conduction_bottom_at": "zone-boundary point k = (0.5, 0.5, 0)", "least_direct_gap_eV": 3.75, "sizes_of_the_largest_moments_within_atomic_spheres_μB": {"V": 1.52}}, "structure": {"cell": {"a": 8.519, "b": 6.127, "c": 7.487, "beta": 116.63}, "sites": [["Zn", "4e", 0, 0.4689, 0.25], ["V", "4a", 0, 0, 0], ["F", "4e", 0, 0.1215, 0.25], ["F", "8f", 0.0269, 0.3015, 0.9555], ["F", "8f", 0.247, 0.0417, 0.6383]], "relaxed_in": "r²SCAN+U (U = 1 eV on V)", "starting_structure": "a calculated one from the Materials Project"}, "ground_state": {"method": "r²SCAN+U", "program": "dft", "energy_above_hull_meV_per_atom": 35, "band_gap_eV": 1.97, "magnetic_order": "antiferromagnetic"}, "run_times": {"this_property": ["HSE06 single point with band energies (14 atoms, 48 k-points, bands at 3 k-points, spin-polarised): 70 s on 16 vCPUs (Intel Xeon)."]}}